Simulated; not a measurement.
{"formula": "C15H11ClO2", "space_group": "P-1", "property": "band gap", "method": {"name": "HSE06, without phonons or spin–orbit coupling, but for the values that name the coupling", "program": "dft", "known_error": ""}, "notes": ["Coordinates of k are in the reciprocal axes of the conventional cell."], "values": {"band_gap_eV": 3.66, "gap_type": "indirect", "valence_top_at": "zone-boundary point k = (0, 0.5, 0.5)", "conduction_bottom_at": "zone-boundary point k = (0, 0, 0.5)", "least_direct_gap_eV": 3.73, "least_direct_gap_at": "Γ", "band_gap_with_spin_orbit_eV": 3.66}, "structure": {"cell": {"a": 6.072, "b": 7.039, "c": 12.934, "alpha": 89.99, "beta": 94.53, "gamma": 89.76}, "sites": [["C", "2i", -0.0117, 0.3834, 0.3199], ["C", "2i", 0.0737, 0.3442, 0.2258], ["C", "2i", 0.1174, 0.1074, 0.7214], ["C", "2i", 0.1163, 0.3421, 0.4107], ["C", "2i", 0.1828, 0.1392, 0.6221], ["C", "2i", 0.2405, 0.1308, 0.9194], ["C", "2i", 0.2597, 0.1578, 0.806], ["C", "2i", 0.2839, 0.2661, 0.2202], ["C", "2i", 0.3283, 0.2662, 0.4082], ["C", "2i", 0.389, 0.2188, 0.6075], ["C", "2i", 0.4105, 0.2291, 0.312], ["C", "2i", 0.4217, 0.7182, 0.1039], ["C", "2i", 0.4622, 0.2425, 0.7921], ["C", "2i", 0.47, 0.7287, 0.3061], ["C", "2i", 0.4774, 0.2382, 0.5039], ["H", "2i", 0.0411, 0.9578, 0.269], ["H", "2i", 0.0492, 0.3708, 0.4838], ["H", "2i", 0.0881, 0.189, 0.9467], ["H", "2i", 0.0739, 0.0961, 0.5563], ["H", "2i", 0.1754, 0.5561, 0.6778], ["H", "2i", 0.253, -0.0205, 0.9401], ["H", "2i", 0.2712, 0.8055, 0.0906], ["H", "2i", 0.3469, 0.2372, 0.1456], ["H", "2i", 0.3104, 0.6683, 0.3186], ["H", "2i", 0.376, 0.5691, 0.092], ["H", "2i", 0.4246, 0.8296, 0.6899], ["O", "2i", 0.3219, 0.7663, 0.5024], ["O", "2i", 0.4231, 0.2326, 0.9697], ["Cl", "2i", 0.0889, 0.607, 0.8876]], "relaxed_in": "r²SCAN+rVV10", "starting_structure": "a measured one from the Crystallography Open Database"}, "ground_state": {"method": "r²SCAN+rVV10", "program": "dft", "energy_above_hull_meV_per_atom": 230, "band_gap_eV": 2.72, "magnetic_order": "none"}, "notes_on_the_results": {"notes": ["Spin–orbit coupling doesn't change the gap in r²SCAN on this structure, and so is taken not to change HSE06's.", "The remaining notes are on the crystal's structure and ground state.", "Its volume ends 8% smaller than in the measured structure from which it began. The calculation leaves out thermal and zero-point expansion."]}, "run_times": {"this_property": ["HSE06 single point with band energies (58 atoms, 16 k-points, bands at 4 k-points): 34 s on 32 vCPUs (Intel Xeon).", "r²SCAN single point, 2 runs (58 atoms): 11 s (16 k-points) and 28 s (72 k-points) on 16 vCPUs (Intel Xeon).", "r²SCAN single point with band energies, 3 runs (58 atoms, 16 k-points): from 15 s (bands at 15 k-points) to 75 s (bands at 71 k-points) on 16 vCPUs (Intel Xeon), summing to 2.0 min.", "r²SCAN+SOC single point with band energies (58 atoms, 16 k-points, with a search for the band edges over many further k-points): 30 s on 16 vCPUs (Intel Xeon).", "Together these used 68 vCPU-minutes.", "Of these, the runs added for a study of the band edges with spin–orbit coupling (methods run: r²SCAN, r²SCAN+SOC) used 50 vCPU-minutes.", "A calculation may also rest on runs that weren't added for it."]}}